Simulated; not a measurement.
{"formula": "Ba2Pd3PtSb4", "space_group": "P-4m2", "property": "Bader charges", "method": {"name": "r²SCAN, with Bader's analysis of the density", "program": "our DFT code", "known_error": "In our tests on over 100 crystals, our DFT code's and VASP's mean charges of an element differed by 0.01 e in the median, and by about 0.3 e at most, in perchlorates, where our DFT code's match a calculation with all the electrons."}, "notes": ["Sites are numbered by element in the order of the structure's list, and are given only where an element's atoms differ by 0.05 e or more.", "A Bader charge is not an oxidation state: in a salt it's usually smaller, and in an alloy it also counts how the atoms share the space.", "Our own script averages the atoms' charges, and gives any maximum of the density on a bond between two like atoms of a non-metal or metalloid to those atoms.", "Electrons between the atoms, as in an electride, count as an atom's unless the density has a maximum there.", "The values leave out spin–orbit coupling."], "structure": {"cell": {"a": 4.776, "c": 10.753}, "sites": [["Ba", "2g", 0, 0.5, 0.2446], ["Pd", "1a", 0, 0, 0], ["Pd", "2g", 0, 0.5, 0.6236], ["Pt", "1b", 0.5, 0.5, 0], ["Sb", "1c", 0.5, 0.5, 0.5], ["Sb", "1d", 0, 0, 0.5], ["Sb", "2g", 0, 0.5, 0.8787]], "relaxed_in": "r²SCAN", "starting_structure": "a calculated one from the Alexandria database"}, "values": {"mean_charges_e": {"Ba": 1.3, "Pd": -0.6, "Pt": -0.91, "Sb": 0.02}, "charges_of_unlike_sites_e": {"Pd1": -0.48, "Pd2": -0.66, "Sb1": -0.01, "Sb2": -0.01, "Sb3": 0.06}, "mean_basin_volumes_Å3": {"Ba": 25.8, "Pd": 22.2, "Pt": 25.1, "Sb": 25.5}}, "ground_state": {"method": "r²SCAN", "program": "our DFT code", "energy_above_hull_meV_per_atom": 13, "magnetic_order": "none"}, "run_times": {"this_property": ["Our DFT code, r²SCAN single point with Bader charges (10 atoms, 384 k-points): 44 s on 4 vCPUs (AMD EPYC)."]}}